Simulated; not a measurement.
{"material": "amorphous SiO₂/largely crystalline HfO₂ with an oxide layer of 75% B and 25% Ti", "family": "dipole layers between amorphous silica and largely crystalline hafnia", "design": {"dopant": "B", "codopant": "Ti", "share": 25}, "added_cations_1e14_per_cm2": {"B": 5.44, "Ti": 1.81}, "method": "Learned potentials made this structure. NEP89 quenched the two films, and PET-MAD relaxed them, and then, with every mass set to 25 u, melted the middle of the stack at 5000 K, held it at 3200 K for 4.5 ps, cooled it to 1400 K in 9 ps and then to 100 K, and relaxed it. r²SCAN at 500 eV (PAW, Γ point, dipole correction) then relaxed it for up to 12 steps, towards 0.12 eV/Å. Atoms tagged 0 stayed where the potentials put them, and those tagged 2 moved as one body. The undoped stacks' and crystalline oxides' values were calculated beforehand in the DFT code, with the same PAW files. A threshold shift is the vacuum step of a blank, which is the same stack with a layer of HfO₂, less this stack's.", "check_against_measurements": "This method missed its check: for six elements, differences between mean shifts were 0.32 V off, where 0.25 was allowed and predicting no change gives 0.44. That supports a large change's direction, and not its size. The other quantities are unchecked. No measured shift was compared for B. Measured with Ti alone, in other stacks: about +0.25 V for 1 nm of its oxide (Maeng et al., Applied Physics Letters 96, 082905, 2010).", "limits": "There is no silicon channel, gate metal or fixed charge, and the layer was put at the interface by hand. The potentials have no explicit long-range electrostatics. PET-MAD's energies favour large dipoles more than r²SCAN's do, so it probably exaggerates differences between layers. The slab's free faces can set its gap. The melt's height is fixed by an assumed volume for each oxide, which the added thickness mostly repeats.", "note": "This is one small glass. Its step scatters from glass to glass by 0.6 to 1.2 V, depending on the layer, so only the mean of many is a prediction. A state's shares are as the DFT code divides it among the atoms, and another division would give other shares.", "zero_of_the_shifts": "The blank only adds HfO₂ to HfO₂, which should shift nothing, yet its vacuum step lies 0.26 ± 0.05 V from that of the stack with no layer, for an unknown cause. So the zero of these shifts is unsure by about that much, and those from the blank were mostly more negative than the measured ones. This layer's mean shift is negative from the blank and positive from the stack with no layer, so the calculation doesn't show which way it moves a threshold.", "threshold_shift_of_all_cells_V": {"mean": -0.088, "standard_error": 0.072, "cells": 128, "mean_from_the_stack_with_no_layer": 0.177}, "r2SCAN": {"vacuum_step_hafnia_less_silica_eV": -0.357, "slab_gap_eV": 3.494, "highest_filled_state_shares": {"O": 0.94, "Si": 0.0, "Hf": 0.05, "B": 0.0, "Ti": 0.01}, "lowest_empty_state_shares": {"O": 0.19, "Si": 0.0, "Hf": 0.05, "B": 0.0, "Ti": 0.76}, "threshold_shift_V": -1.251, "largest_force_left_eV_per_angstrom": 0.117, "dopants": {"B": {"effective_coordination_number": 3.14, "oxygen_bond_angstrom": 1.387, "share_of_its_oxygens_on_Si": 0.29, "share_of_its_oxygens_on_Hf": 0.47}, "Ti": {"effective_coordination_number": 4.76, "oxygen_bond_angstrom": 1.896, "share_of_its_oxygens_on_Si": 0.0, "share_of_its_oxygens_on_Hf": 0.8}}, "Si_O_Si_bridges": 44, "oxygens_on_one_Si": 8, "O_O_bonds": 0}, "structure_from_the_learned_potentials": {"cell_angstrom": [10.5, 10.5, 28.0], "elements": "O O O Si O Si O Si O O O Si Si O Si O Si O O Si O O O Si Si O O O Si Si O Si O Si O Si O Si O Si O O Si O Si O O O O Si O O O O O O O O O O Si O Si O Si O O O O O Si O Hf Hf O Hf O O O O O O Hf O Hf Hf O Hf O Hf O O O O O Hf Hf Hf O O Hf O Hf O O O O Hf Hf O O O Hf O O O Hf O O Hf O O O Hf O O O O O O Hf O Hf O O O Hf O O Hf O O Hf O O O B O O B Ti O O O O O B B B O B O O O Ti", "tags": "111010011010001111101001000000111001010101100100101101010011110010001110222112122122121111221112111212121121212122121122212221212111212212121221111111111111111111111", "positions_angstrom": [[2.766, 5.8, 9.757], [3.56, 1.318, 11.678], [4.622, 0.251, 9.597], [3.048, 6.274, 8.238], [3.959, 4.058, 11.592], [3.704, 4.766, 5.772], [3.866, 1.414, 7.283], [3.414, 0.043, 10.609], [0.617, 8.87, 11.919], [5.513, 8.206, 5.158], [6.984, 4.871, 12.2], [8.765, 9.824, 6.09], [5.03, 0.634, 8.1], [2.208, 0.648, 5.334], [2.126, 8.729, 12.519], [6.46, 8.903, 9.405], [5.716, 7.553, 8.75], [8.594, 8.173, 10.96], [8.47, 1.485, 9.609], [8.962, 6.721, 6.282], [5.032, 8.12, 14.534], [8.94, 5.704, 7.561], [10.147, 10.12, 5.246], [2.632, 4.61, 10.841], [7.987, 1.631, 8.077], [7.657, 6.452, 5.311], [0.04, 3.918, 8.718], [5.44, 9.821, 7.208], [5.764, 9.775, 5.601], [8.961, 4.293, 8.358], [3.29, 9.163, 11.444], [6.96, 8.101, 10.781], [0.675, 1.563, 8.362], [3.611, 1.467, 5.682], [2.461, 5.691, 5.169], [6.499, 8.159, 13.78], [8.666, 0.412, 7.28], [9.16, 1.583, 11.069], [1.766, 6.825, 7.416], [0.846, 0.003, 8.753], [6.324, 6.992, 7.355], [7.987, 4.259, 9.737], [4.628, 2.645, 11.974], [6.371, 1.542, 8.15], [6.106, 6.777, 5.75], [9.171, 0.13, 11.776], [8.414, 3.063, 7.428], [5.112, 5.533, 5.346], [2.088, 0.079, 9.757], [1.471, 6.856, 5.807], [6.235, 6.729, 10.125], [10.209, 9.687, 9.556], [4.819, 0.511, 5.006], [1.757, 5.204, 12.07], [8.879, 8.308, 6.686], [6.003, 2.685, 11.127], [3.632, 4.993, 7.393], [3.628, 3.132, 5.36], [2.329, 7.264, 13.104], [0.172, 2.097, 10.838], [9.778, 9.285, 11.074], [6.317, 8.607, 12.187], [1.202, 9.896, 5.752], [1.726, 8.403, 5.273], [7.333, 3.705, 11.166], [1.096, 9.805, 7.357], [4.09, 7.516, 8.436], [7.354, 10.024, 5.274], [8.41, 2.732, 11.885], [2.186, 3.31, 9.977], [0.78, 2.724, 9.479], [10.402, 6.494, 5.54], [4.168, 9.409, 22.56], [9.425, 9.404, 22.572], [5.315, 0.656, 22.994], [8.368, 5.836, 18.84], [3.594, 0.893, 15.623], [0.388, 2.404, 21.176], [6.377, 2.045, 17.566], [5.64, 5.908, 21.175], [5.311, 4.159, 22.989], [4.242, 4.1, 18.859], [4.164, 5.906, 22.56], [8.171, 2.404, 20.989], [5.482, 2.002, 15.648], [1.506, 0.656, 21.458], [7.131, 4.148, 19.366], [3.197, 9.26, 18.805], [10.239, 9.389, 17.442], [8.26, 2.539, 18.838], [0.391, 9.406, 21.177], [8.166, 5.908, 20.989], [1.841, 0.516, 19.05], [4.73, 9.284, 17.458], [7.349, 9.143, 17.098], [1.5, 7.655, 21.454], [5.933, 7.571, 17.716], [3.074, 2.547, 18.875], [7.078, 7.736, 19.362], [2.874, 0.661, 22.933], [3.952, 9.381, 15.663], [0.068, 7.651, 22.987], [3.278, 5.801, 18.803], [5.31, 7.657, 22.991], [9.387, 0.737, 18.957], [4.496, 1.021, 18.726], [8.129, 0.657, 22.951], [0.592, 7.505, 17.682], [4.165, 2.406, 22.562], [4.266, 3.564, 16.107], [2.914, 5.903, 20.971], [1.11, 2.339, 13.61], [1.502, 4.154, 21.455], [2.919, 9.417, 20.972], [0.831, 0.932, 15.435], [5.646, 9.409, 21.181], [0.373, 0.911, 17.494], [9.626, 4.132, 19.252], [2.871, 4.158, 22.928], [9.422, 2.402, 22.572], [0.386, 5.903, 21.172], [1.717, 4.192, 19.393], [8.125, 7.657, 22.945], [6.756, 4.157, 21.471], [0.068, 4.153, 22.99], [4.414, 6.318, 16.861], [2.918, 2.404, 20.971], [1.804, 5.757, 17.436], [2.872, 7.658, 22.923], [9.58, 7.595, 19.06], [8.563, 9.348, 18.759], [7.152, 6.096, 17.331], [9.42, 5.902, 22.571], [5.603, 5.019, 14.17], [8.124, 4.156, 22.945], [8.174, 9.414, 20.99], [2.696, 1.279, 13.908], [0.072, 0.653, 22.992], [1.782, 7.739, 19.292], [6.76, 0.658, 21.475], [2.33, 8.818, 16.947], [5.645, 2.406, 21.182], [6.755, 7.657, 21.472], [7.168, 6.688, 13.644], [7.192, 2.386, 14.836], [7.523, 9.043, 14.634], [8.305, 1.631, 15.055], [8.296, 0.481, 15.806], [5.893, 10.487, 15.575], [0.238, 1.793, 14.54], [4.246, 5.178, 15.393], [4.358, 7.522, 19.149], [9.442, 2.122, 14.473], [2.759, 5.284, 14.27], [1.655, 2.633, 17.467], [2.494, 9.766, 13.762], [6.585, 5.494, 13.354], [5.84, 1.207, 18.534], [7.275, 9.92, 15.756], [6.836, 0.677, 19.337], [2.276, 5.887, 13.164], [9.908, 5.759, 17.359], [4.546, 2.324, 13.584], [9.69, 2.659, 17.32], [0.418, 4.198, 17.918]]}, "structure_after_r2SCAN": {"cell_angstrom": [10.5, 10.5, 28.0], "elements": "O O O Si O Si O Si O O O Si Si O Si O Si O O Si O O O Si Si O O O Si Si O Si O Si O Si O Si O Si O O Si O Si O O O O Si O O O O O O O O O O Si O Si O Si O O O O O Si O Hf Hf O Hf O O O O O O Hf O Hf Hf O Hf O Hf O O O O O Hf Hf Hf O O Hf O Hf O O O O Hf Hf O O O Hf O O O Hf O O Hf O O O Hf O O O O O O Hf O Hf O O O Hf O O Hf O O Hf O O O B O O B Ti O O O O O B B B O B O O O Ti", "tags": "111010011010001111101001000000111001010101100100101101010011110010001110222112122122121111221112111212121121212122121122212221212111212212121221111111111111111111111", "positions_angstrom": [[2.73, 5.815, 9.736], [3.602, 1.346, 11.598], [4.659, 0.203, 9.582], [3.048, 6.274, 8.238], [3.974, 4.11, 11.499], [3.704, 4.766, 5.772], [3.866, 1.414, 7.283], [3.436, 0.044, 10.574], [0.65, 8.887, 11.893], [5.513, 8.206, 5.158], [7.006, 4.87, 12.117], [8.765, 9.824, 6.09], [5.03, 0.634, 8.1], [2.208, 0.648, 5.334], [2.168, 8.763, 12.47], [6.523, 8.896, 9.324], [5.717, 7.557, 8.737], [8.659, 8.131, 10.89], [8.465, 1.458, 9.593], [8.962, 6.721, 6.282], [5.224, 8.172, 14.405], [8.94, 5.704, 7.561], [10.147, 10.12, 5.246], [2.606, 4.635, 10.822], [7.987, 1.631, 8.077], [7.657, 6.452, 5.311], [0.04, 3.918, 8.718], [5.44, 9.821, 7.208], [5.764, 9.775, 5.601], [8.961, 4.293, 8.358], [3.311, 9.139, 11.353], [7.028, 8.098, 10.691], [0.67, 1.574, 8.342], [3.611, 1.467, 5.682], [2.461, 5.691, 5.169], [6.658, 8.216, 13.619], [8.666, 0.412, 7.28], [9.144, 1.553, 11.05], [1.766, 6.825, 7.416], [0.859, 0.022, 8.743], [6.324, 6.992, 7.355], [8.003, 4.272, 9.709], [4.653, 2.697, 11.849], [6.371, 1.542, 8.15], [6.106, 6.777, 5.75], [9.157, 0.1, 11.754], [8.414, 3.063, 7.428], [5.112, 5.533, 5.346], [2.11, 0.132, 9.731], [1.471, 6.856, 5.807], [6.26, 6.73, 10.089], [10.239, 9.697, 9.548], [4.819, 0.511, 5.006], [1.751, 5.289, 12.025], [8.879, 8.308, 6.686], [6.003, 2.712, 10.974], [3.632, 4.993, 7.393], [3.628, 3.132, 5.36], [2.371, 7.322, 13.106], [0.155, 2.06, 10.816], [9.806, 9.276, 11.055], [6.38, 8.674, 12.052], [1.202, 9.896, 5.752], [1.726, 8.403, 5.273], [7.342, 3.698, 11.108], [1.096, 9.805, 7.357], [4.09, 7.516, 8.436], [7.354, 10.024, 5.274], [8.381, 2.705, 11.834], [2.16, 3.319, 9.987], [0.768, 2.72, 9.477], [10.402, 6.494, 5.54], [4.417, 9.585, 22.197], [9.674, 9.58, 22.209], [5.564, 0.832, 22.631], [8.598, 6.016, 18.459], [3.732, 1.014, 15.45], [0.637, 2.58, 20.812], [6.654, 2.218, 17.231], [5.889, 6.084, 20.812], [5.56, 4.335, 22.626], [4.488, 4.316, 18.626], [4.413, 6.082, 22.196], [8.42, 2.58, 20.626], [5.638, 2.122, 15.397], [1.755, 0.832, 21.094], [7.382, 4.33, 18.988], [3.409, 9.415, 18.494], [10.462, 9.575, 17.086], [8.505, 2.723, 18.486], [0.64, 9.582, 20.814], [8.415, 6.084, 20.625], [2.089, 0.687, 18.692], [4.935, 9.476, 17.165], [7.545, 9.356, 16.788], [1.75, 7.831, 21.09], [6.15, 7.757, 17.392], [3.34, 2.76, 18.492], [7.324, 7.91, 19.001], [3.124, 0.837, 22.57], [4.121, 9.516, 15.396], [0.317, 7.827, 22.624], [3.498, 5.996, 18.495], [5.559, 7.833, 22.627], [9.638, 0.914, 18.631], [4.761, 1.245, 18.371], [8.378, 0.833, 22.587], [0.81, 7.669, 17.316], [4.414, 2.582, 22.199], [4.367, 3.613, 16.022], [3.162, 6.079, 20.607], [1.29, 2.638, 13.371], [1.751, 4.33, 21.092], [3.168, 9.593, 20.609], [0.972, 1.155, 15.096], [5.895, 9.585, 20.817], [0.593, 1.091, 17.199], [9.875, 4.318, 18.887], [3.12, 4.334, 22.565], [9.672, 2.578, 22.209], [0.635, 6.079, 20.809], [1.955, 4.373, 19.022], [8.374, 7.833, 22.582], [7.005, 4.333, 21.108], [0.316, 4.329, 22.626], [4.623, 6.431, 16.637], [3.167, 2.58, 20.608], [2.041, 5.917, 17.071], [3.12, 7.834, 22.559], [9.818, 7.77, 18.694], [8.802, 9.528, 18.416], [7.38, 6.308, 16.957], [9.669, 6.078, 22.208], [5.69, 5.1, 14.093], [8.374, 4.332, 22.582], [8.424, 9.59, 20.626], [2.741, 1.406, 13.8], [0.321, 0.829, 22.629], [2.011, 7.886, 18.934], [7.009, 0.834, 21.111], [2.54, 8.934, 16.614], [5.894, 2.582, 20.818], [7.004, 7.833, 21.109], [7.285, 6.73, 13.464], [7.306, 2.54, 14.501], [7.719, 9.127, 14.378], [8.438, 1.82, 14.721], [8.474, 0.645, 15.424], [6.076, 10.634, 15.234], [0.374, 2.083, 14.243], [4.321, 5.226, 15.287], [4.598, 7.712, 18.847], [9.577, 2.369, 14.177], [2.821, 5.302, 14.181], [1.863, 2.81, 17.116], [2.576, 9.871, 13.624], [6.661, 5.541, 13.254], [6.104, 1.386, 18.194], [7.469, 10.08, 15.442], [7.087, 0.829, 18.984], [2.308, 5.937, 13.119], [10.133, 5.934, 16.99], [4.621, 2.434, 13.45], [9.897, 2.821, 16.966], [0.655, 4.379, 17.554]]}, "run_times": ["melt and quench of 2 cells with the learned potential PET-MAD, 64 runs (165 atoms): 2,406 to 5,073 s each on 4 vCPUs (AMD EPYC, Intel Xeon).", "r²SCAN relaxation, 128 runs (165 atoms): 118 to 1,093 s each on 16 vCPUs (AMD EPYC, Intel Xeon).", "HSE06 single point, 4 runs (165 atoms): 463 to 652 s each on 16 vCPUs (AMD EPYC, Intel Xeon)."]}